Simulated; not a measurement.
{"formula": "La2Pt4AuSi3", "space_group": "P-4m2", "property": "optical response and colour of a metal", "method": {"name": "r²SCAN", "program": "dft", "known_error": "In our tests on 21 metals, its reflectance near 633 nm missed the measured one by 4 percentage points in the median, but by 19 to 28 in copper, TiN and AuAl₂, and in an earlier test by 38 in VN."}, "notes": ["The spectrum is that of independent particles, without local fields or spin–orbit coupling. The free electrons' damping isn't calculated, but taken as 0.1 eV. The transitions between bands are smeared by 0.1 eV, and their lifetimes, which would smooth peaks and dips, are left out.", "A reflectance is a flat surface's at normal incidence, and the colour is that of its mirror reflection in daylight. They and ε are means over polarisations. The film is free-standing and has that mean ε, and the sunlight is AM1.5G. The sphere is far smaller than the wavelength, and a value for a range is a mean over photon energy. The dip is the lowest clear local minimum from 390 to 750 nm, and its place is only rough.", "r²SCAN misplaces the f levels of La, so the transitions from or to them are unreliable.", "The lowest plasmon is taken as the first energy at which ε₁ rises through zero with an ε₂ under 2, or under 5 if that zero is sharp. The strongest peak of energy loss can lie far higher. Over 8 eV ε₁ often grazes zero, so the plasmon can be many eV wide, and another zero could have counted. Its energy hasn't been tested against measurement."], "structure": {"cell": {"a": 4.324, "c": 10.204}, "sites": [["La", "2g", 0, 0.5, 0.2552], ["Pt", "1a", 0, 0, 0], ["Pt", "1b", 0.5, 0.5, 0], ["Pt", "2g", 0, 0.5, 0.6501], ["Au", "1c", 0.5, 0.5, 0.5], ["Si", "1d", 0, 0, 0.5], ["Si", "2g", 0, 0.5, 0.8799]], "relaxed_in": "r²SCAN", "starting_structure": "a calculated one from the Alexandria database"}, "values": {"unscreened_plasma_energy_of_free_electrons_eV": 4.33, "least_unscreened_plasma_energy_over_polarisations_eV": 2.67, "polarisation_of_plasmon_and_onset": "across c", "lowest_plasmon_eV": 14.73, "interband_onset_eV": null, "reflectance_percent": {"450 nm": 47, "550 nm": 43, "633 nm": 51, "650 nm": 53}, "permittivity_at_633_nm": {"ε1": -2.0, "ε2": 13}, "dip_in_reflectance": {"wavelength_nm": 530, "reflectance_percent": 43}, "interband_ε2": {"0.5 eV": 64, "0.75 eV": 48, "1 eV": 34, "1.25 eV": 22, "1.5 eV": 16, "2 eV": 12, "3 eV": 10, "5 eV": 8.0}, "plasmonic_quality_−ε1/ε2_at_633_nm": 0.15, "colour_CIELAB": {"L*": 73, "a*": 4, "b*": -2, "C*": 5}, "sunlight_absorbed_by_an_opaque_piece_percent": 43, "daylight_through_a_10_nm_film_percent": 34, "width_of_hyperbolic_range_eV": 0.0, "absorption_of_a_small_sphere_in_water_um2_per_um3": {"400 to 700 nm": 19, "700 to 1350 nm": 6.7}, "mean_interband_ε2_from_800_to_2500_nm": 34}, "ground_state": {"method": "r²SCAN", "program": "dft", "energy_above_hull_meV_per_atom": 87, "magnetic_order": "none"}, "notes_on_the_results": {"notes": ["The free electrons' plasma energy is 4.33 eV (5.0 across c and 2.7 along c). The plasmon is given for light polarised across c, where the crystal conducts best. That polarisation's ε₁ first rises through zero at 1.60 eV, but with an ε₂ of 15 that is too damped to count as a plasmon. The lowest zero that is sharp, or has little loss, is the plasmon at 14.73 eV.", "For light polarised across c, the ε₂ of the transitions between bands is already over 1 at 0.3 eV, the lowest energy that is looked at, so no onset is given. A clear window, in which it stays under 1 just above the plasmon, is looked for only where the plasmon lies under 5 eV.", "The absorption of a small sphere of it in water has no strong, clear peak between 0.5 and 5 eV, but rises to 51 μm² per μm³ by 5 eV. The sphere's plasmon needs ε₁ near −3.5 and a small ε₂.", "From 2.54 eV to 3.26 eV, ε₁ is negative for one polarisation and positive for another, and that is the widest of several such stretches. But to count as hyperbolic it has to be larger in size than ε₂ in both, and no such range is 0.05 eV wide. Within that stretch it comes nearest at 2.88 eV, where ε is −1.9 + 11i across c and 2.0 + 11i along c."]}, "run_times": {"this_property": ["r²SCAN single point with independent-particle optics (10 atoms, 294 k-points, 147-point k-mesh for the optics, 166 bands, k·p interpolation between the k-points): 96 s on 4 vCPUs (Intel Xeon)."]}}